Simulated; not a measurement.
{"formula": "C5H9NS2", "space_group": "P-1", "property": "refractive index and optical absorption", "method": {"name": "r²SCAN+rVV10 by independent particles, moved to HSE06's gap, without excitons, local fields, phonons or spin–orbit coupling", "program": "dft", "known_error": "In our tests on three crystals of molecules or rare-gas atoms the refractive index was 6 to 9% too high, partly because their relaxed cells are denser than the measured ones."}, "notes": ["Local fields, which are strong in a molecule or a molecular ion, would lower the index most along its bonds, and can halve the birefringence.", "The onsets rest on HSE06's gap, which is too narrow in such crystals, and leave out excitons, which lower a real edge and so take back much of that error, or reverse it. In our two tests, that gap lay 0.3 and 0.4 eV above the measured edge of absorption.", "Coordinates of k are in the reciprocal axes of the conventional cell.", "The remaining notes are on the crystal's structure and ground state.", "In a crystal of molecules, the gap in r²SCAN+rVV10 was typically 35 to 45% narrower than by G₀W₀ in our tests."], "values": {"refractive_index_at_long_wavelengths": 1.79, "electronic_permittivity": 3.22, "refractive_index_at_589_nm": 1.84, "refractive_index_at_589_nm_by_polarisation": {"at 20° from c": 1.65, "at 41° from b": 1.84, "at 54° from b": 2.01}, "birefringence_at_long_wavelengths": 0.307, "birefringence_at_589_nm": 0.356, "abbe_number": 24, "onset_of_direct_absorption_at_1_per_μm_eV": 4.26, "onset_above_band_gap_eV": 0.21, "onset_of_direct_absorption_at_10_per_μm_eV": 4.37, "direct_absorption_at_589_nm_per_μm": 0, "efficiency_of_an_ideal_solar_cell_0.5_μm_thick_by_direct_absorption_percent": 0.0}, "structure": {"cell": {"a": 6.446, "b": 7.456, "c": 7.89, "alpha": 91.26, "beta": 71.96, "gamma": 73.69}, "sites": [["C", "2i", 0.0299, 0.0405, 0.2726], ["C", "2i", 0.0465, 0.235, 0.312], ["C", "2i", 0.1754, 0.4518, 0.6986], ["C", "2i", 0.2126, 0.2927, 0.1538], ["C", "2i", 0.4599, 0.224, 0.1462], ["H", "2i", 0.013, 0.9697, 0.8501], ["H", "2i", 0.1032, 0.9906, 0.6185], ["H", "2i", 0.1011, 0.2409, 0.4305], ["H", "2i", 0.1921, 0.9335, 0.2567], ["H", "2i", 0.1945, 0.2462, 0.0279], ["H", "2i", 0.3186, 0.642, 0.5628], ["H", "2i", 0.4294, 0.7331, 0.9701], ["H", "2i", 0.4797, 0.2784, 0.2678], ["H", "2i", 0.4828, 0.9297, 0.8638], ["N", "2i", 0.1747, 0.6219, 0.6521], ["S", "2i", 0.1015, 0.5509, 0.1814], ["S", "2i", 0.4031, 0.2598, 0.6495]], "relaxed_in": "r²SCAN+rVV10", "starting_structure": "a measured one from the Crystallography Open Database"}, "ground_state": {"method": "r²SCAN+rVV10", "program": "dft", "energy_above_hull_meV_per_atom": 99, "magnetic_order": "none"}, "notes_on_the_results": {"notes": ["Every transition is moved up by 0.84 eV, which makes the least direct gap 4.23 eV, as in HSE06. The band gap in HSE06 is 4.06 eV, and without phonons nothing is absorbed between the two.", "The transition across r²SCAN+rVV10's least direct gap, at a point near k = (0.52, 0.32, 0.59), is weak: its Kane energy 2|p|²/m is 0.03 eV, as a mean over polarisations. The first transition at that point whose mean Kane energy is 1 eV or more lies 0.20 eV higher.", "Some polarisation reaches 1 per μm at 4.24 eV, and at 4.61 eV all of them do, a spread of 0.36 eV. The first polarisation lies nearly perpendicular to the bc plane and the last at 14° from c, 88° apart.", "Up to 11 eV, the mean ε₂, smoothed by 0.1 eV, has peaks of 3.5 at 5.0 eV, 2.8 at 8.4 eV and 4.1 at 10.7 eV.", "The remaining notes are on the crystal's structure and ground state.", "Its volume ends 6% smaller than in the measured structure from which it began. The calculation leaves out thermal and zero-point expansion."]}, "run_times": {"this_property": ["HSE06 single point with band energies (34 atoms, 18 k-points, bands at 7 k-points): 10 s on 16 vCPUs (AMD EPYC).", "r²SCAN+rVV10 single point with independent-particle optics (34 atoms, 60 k-points, 129 bands, k·p interpolation between the k-points): 28 s on 16 vCPUs (AMD EPYC).", "r²SCAN+rVV10 single point with independent-particle optics (34 atoms, 60 k-points, 1 k-point for the optics, 49 empty bands): 10 s on 16 vCPUs (AMD EPYC).", "Together these used 13 vCPU-minutes."]}}